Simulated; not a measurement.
{"formula": "Rb2TlPaF8", "space_group": "I-4m2", "property": "electric field gradients and quadrupole couplings", "method": {"name": "r²SCAN", "program": "dft", "known_error": "In our tests on 74 crystals, 83 quadrupole couplings of various elements lay typically 10% from the measured ones, and within 25% four times in five, though small ones can be far off."}, "notes": ["The gradients are for atoms at rest. Vzz is the tensor's principal value of largest size. A coupling is the size of eQVzz/h, for the isotope's tabulated quadrupole moment Q (Stone, IAEA, INDC(NDS)-0833, 2021). A site's number counts its element's sites in the structure's order. The gradients are calculated with harder PAW data than usual, which can change the gradients at elements other than Pa by about a tenth.", "Spin–orbit coupling is left out, which can move the gradients at and beside Tl and Pa. In our tests it moved some heavy elements' by next to nothing, and Bi's in Bi₂Se₃ by over half.", "The remaining notes are on the crystal's structure and ground state.", "Few compounds of Pa have been made, so a missing competing phase is likelier than usual.", "Where empty 5f levels set the gap, that in r²SCAN can be far narrower than a hybrid functional's, and we haven't tested it against measurement.", "With spin–orbit coupling a gap in r²SCAN is usually too narrow, so it needn't be nearer the real one than the gap without."], "structure": {"cell": {"a": 6.173, "c": 12.199}, "sites": [["Rb", "2a", 0, 0, 0], ["Rb", "2c", 0, 0.5, 0.25], ["Tl", "2b", 0, 0, 0.5], ["Pa", "2d", 0, 0.5, 0.75], ["F", "16j", 0.2073, 0.2927, 0.855]], "relaxed_in": "r²SCAN", "starting_structure": "a calculated one from the Alexandria database"}, "values": {"sites": {"Rb1": {"Vzz_1e21_V_per_m2": -2.45, "asymmetry": 0.0, "isotope": "87Rb", "quadrupole_coupling_size_MHz": 7.92, "highest_NQR_line_MHz": 3.96}, "Rb2": {"Vzz_1e21_V_per_m2": 5.77, "asymmetry": 0.0, "isotope": "87Rb", "quadrupole_coupling_size_MHz": 18.6, "highest_NQR_line_MHz": 9.31}, "Tl": {"Vzz_1e21_V_per_m2": -2.99, "asymmetry": 0.0}, "Pa": {"Vzz_1e21_V_per_m2": -0.43, "asymmetry": 0.0, "Vzz_axis": "along c"}, "F": {"Vzz_1e21_V_per_m2": 4.95, "asymmetry": 0.12}}}, "ground_state": {"method": "r²SCAN", "program": "dft", "energy_above_hull_meV_per_atom": 5, "magnetic_order": "none"}, "run_times": {"this_property": ["r²SCAN single point with electric field gradients (12 atoms, 200 k-points, 800 eV cutoff): 88 s on 4 vCPUs (Intel Xeon)."]}}